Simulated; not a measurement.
{"formula": "K2UF6", "space_group": "P-62m", "property": "lattice thermal conductivity", "of": {"temperature_K": 300}, "method": {"name": "the phonons' Boltzmann equation with three-phonon, four-phonon and isotope scattering but none by spins, and wave-like tunnelling between branches, on forces from r²SCAN+U", "program": "The DFT code, phono3py 4.13 and FourPhonon 1.3, with our own scripts for the force constants"}, "notes": ["The conductivity is a mean over directions, for the perfect lattice as it is at 0 K, whether or not that survives to this temperature.", "The force constants were fitted to the forces in 52 randomly displaced supercells, with Born charges found by perturbation theory with PBEsol+U, on the crystal as relaxed in that, with a U of 4 eV on uranium.", "The forces are those of the antiferromagnetic state that was calculated, at 0 K. Heat that the spins carry is left out, and so is their scattering of phonons. That scattering would lower the lattice's part, above all where the spins are disordered. In our test at 300 K, MnF₂, MnO and MnTe, and NiO and Fe₂O₃ with a U, came out at 0.7 to 1.4 times their measured conductivities, but Cr₂O₃ at 3.4 times.", "The strongest bonds set the cubic forces' share, which says little of a loosely held atom.", "The carriers' medians are weighted by the heat that each mode carries, and that of the free path needn't be the product of the other two. These medians follow whichever modes still carry the heat, so more scattering can raise them.", "The carriers' speed along a direction is only its part that way, and the figures that name no direction are of the mean.", "Branches are counted from the lowest at each wavevector.", "The phonons' mesh has 1,215 wavevectors, and a listed mode's share of the heat is that of all its equivalent wavevectors together. The modes nearest Γ also stand for the longer waves that the mesh misses, so their shares, and those of the lowest frequencies, depend on the mesh.", "Tunnelling between branches is in the conductivity, and is left out of the shares of the heat and of the medians.", "An element's sites are numbered in the order in which the structure lists them.", "The heat capacity and the diffusivity too are the vibrations' alone.", "Wavevectors q are in the reciprocal axes of the conventional cell.", "The vibrations are calculated without spin–orbit coupling, which can shift them with such heavy atoms.", "The remaining notes are on the crystal's structure and ground state.", "The ground state's moments on uranium are the spins alone, without the orbital moments that spin–orbit coupling brings. The real moments on uranium, and their order, may be quite different, or they may vanish.", "In our tests on UO₂, CeO₂ and CeF₃, the gap in r²SCAN+U was about 1 to 3 eV too narrow (against the measured gaps in Chen and Kaltsoyannis, J. Phys. Chem. C 126, 11426, 2022; Lukens et al., Chemical Science, 2023; and Itoh et al., Journal of Luminescence, 2009).", "With spin–orbit coupling a gap in r²SCAN+U is usually too narrow, so it needn't be nearer the real one than the gap without.", "r²SCAN+U can choose the wrong magnetic order, or give one to a crystal that really has none."], "caution": "Some of these results are doubtful; see the notes after them.", "values": {"conductivity_W_per_m_K": 2.1, "conductivity_by_axis_W_per_m_K": {"a": 1.4, "b": 1.4, "c": 3.5}, "isotopically_pure_conductivity_W_per_m_K": 2.1, "conductivity_in_100_nm_grains_W_per_m_K": 1.8, "conductivity_by_axis_within_one_100_nm_grain_W_per_m_K": {"a": 1.1, "b": 1.1, "c": 3.1}, "frequency_below_which_heat_is_carried_in_100_nm_grains_cm-1": {"50%": 62, "90%": 210}, "percent_of_heat_by_the_lowest_three_branches_in_100_nm_grains": 71, "lattice_thermal_diffusivity_mm2_per_s": 0.87, "isochoric_heat_capacity_MJ_per_m3_K": 2.42, "heat_carriers": {"median_free_path_nm": 8.7, "median_speed_km_per_s": 2.3, "median_lifetime_ps": 3.6, "percent_of_heat_capacity_that_carries_half_the_heat": 1.6}, "heat_carriers_along_the_best_direction": {"median_speed_km_per_s": 2.4, "median_lifetime_ps": 2.3, "percent_of_heat_capacity_that_carries_half_the_heat": 1.6}, "heat_carriers_along_the_worst_direction": {"median_speed_km_per_s": 1.6, "median_lifetime_ps": 7.1, "percent_of_heat_capacity_that_carries_half_the_heat": 0.33}, "frequency_below_which_heat_is_carried_cm-1": {"50%": 51, "90%": 175}, "percent_of_heat_by_frequency_cm-1": {"0 to 50": 48, "50 to 100": 30, "100 to 150": 10, "150 to 200": 3, "200 to 250": 3, "250 to 300": 1, "over 300": 5}, "percent_of_heat_by_branch": {"1": 15, "2": 29, "3": 31, "4": 3, "5": 4, "6": 4, "7 to 27": 14}, "modes_that_carry_the_most_heat": [{"branch": 3, "at": "q = (1/9, 0, 0)", "equivalent_wavevectors": 6, "frequency_cm-1": 25, "speed_km_per_s": 3.7, "lifetime_ps": 29, "percent_of_heat": 5.9}, {"branch": 2, "at": "q = (1/9, 0, 1/15)", "equivalent_wavevectors": 12, "frequency_cm-1": 24, "speed_km_per_s": 2.6, "lifetime_ps": 30, "percent_of_heat": 5.2}, {"branch": 3, "at": "q = (1/9, 0, 1/15)", "equivalent_wavevectors": 12, "frequency_cm-1": 36, "speed_km_per_s": 4.3, "lifetime_ps": 8.8, "percent_of_heat": 4.2}, {"branch": 3, "at": "q = (0, 0, 1/15)", "equivalent_wavevectors": 2, "frequency_cm-1": 31, "speed_km_per_s": 5.0, "lifetime_ps": 32, "percent_of_heat": 4.0}, {"branch": 2, "at": "q = (1/9, 0, 0)", "equivalent_wavevectors": 6, "frequency_cm-1": 13, "speed_km_per_s": 2.0, "lifetime_ps": 48, "percent_of_heat": 2.9}, {"branch": 2, "at": "q = (1/9, 1/9, 1/15)", "equivalent_wavevectors": 12, "frequency_cm-1": 32, "speed_km_per_s": 2.8, "lifetime_ps": 12, "percent_of_heat": 2.0}, {"branch": 2, "at": "q = (2/9, 1/9, 1/15)", "equivalent_wavevectors": 24, "frequency_cm-1": 41, "speed_km_per_s": 3.1, "lifetime_ps": 4.9, "percent_of_heat": 1.8}, {"branch": 3, "at": "q = (1/9, 0, 2/15)", "equivalent_wavevectors": 12, "frequency_cm-1": 62, "speed_km_per_s": 4.4, "lifetime_ps": 4.5, "percent_of_heat": 1.7}], "heat_capacity_weighted_anharmonic_linewidth_percent_of_frequency": 4.8, "cubic_forces_at_classical_thermal_displacements_percent_of_harmonic": 20, "four_phonon_percent_of_heat_carrying_phonons_scattering": 15, "tunnelling_percent_of_conductivity": 13}, "structure": {"cell": {"a": 6.548, "c": 3.713}, "sites": [["K", "2c", "1/3", "2/3", 0], ["U", "1b", 0, 0, 0.5], ["F", "3f", 0.2272, 0, 0], ["F", "3g", 0.6536, 0, 0.5]], "relaxed_in": "r²SCAN+U (U = 1 eV on uranium)", "starting_structure": "a measured one from the Crystallography Open Database"}, "ground_state": {"method": "r²SCAN+U", "program": "dft", "energy_above_hull_meV_per_atom": 0, "magnetic_order": "antiferromagnetic"}, "notes_on_the_results": {"notes": ["The conductivity would be 17% higher without four-phonon scattering, and unchanged in the relaxation-time approximation.", "Our own correction for the longest sound waves, which phono3py's mesh samples poorly, gives 9% of the conductivity.", "The grains' walls are taken to scatter every phonon. The conductivity in grains includes 0.28 W/(m K) of tunnelling, which was calculated again with the walls' scattering added to the modes' widths. The values by axis within one grain include tunnelling.", "Tunnelling isn't calculated again for the mean values without four-phonon scattering and with one isotope of each element, but is held at 0.28 W/(m K).", "By the fitted force constants, the lowest optical mode at Γ is 75 cm⁻¹, moving the atoms mostly along c, with 100% of its kinetic energy on K; and the lowest mode of the waves that double the cell, at M, is 39 cm⁻¹, moving the atoms mostly along c, with 72% of its kinetic energy on U and 23% on F (13% on F1 and 10% on F2). Under 40 cm⁻¹ the fit can be off by tens of cm⁻¹, and can hide a weak instability. A mode can be low because its atoms are heavy, so these shares needn't show which atom is held most loosely.", "At 300 K its phonons are strongly damped. Heat then also shifts their frequencies, which is left out, and can change the value by a third or more.", "A separate calculation of its harmonic spectrum, by frozen waves, found no imaginary mode at its own wavevectors."], "on_the_method": {"known_error": "In our test of r²SCAN near 300 K on 7 crystals with such strongly damped phonons, it was typically a factor of 1.4 from the measured value, and mostly too low. None of those was a metal or a magnet, or held hydrogen."}}, "run_times": {"this_property": ["Drawing of randomly displaced supercells: 2 s on 4 vCPUs (AMD EPYC).", "r²SCAN+U single point, 55 runs (spin-polarised): from 1.7 min (54 atoms, 2×2×2 k-mesh) to 20 min (90 atoms, 18 k-points) on 16 vCPUs (AMD EPYC), summing to 5.5 h.", "r²SCAN+U single point (72 atoms, 2×2×2 k-mesh, spin-polarised): 6.5 min on 32 vCPUs (AMD EPYC).", "r²SCAN+U single point, with its SCF unconverged (72 atoms, 2×2×2 k-mesh, spin-polarised): 9.9 min on 16 vCPUs (AMD EPYC).", "PBEsol+U single point, 5 runs (18 atoms, spin-polarised): from 7 s (3×3×3 k-mesh, light settings) to 22 s (180 k-points) on 4 vCPUs (AMD EPYC), summing to 63 s.", "PBEsol+U search for the lowest filling of the orbitals, 2 runs (18 atoms, 18 k-points, spin-polarised, light settings): 7 to 28 s each on 4 vCPUs (AMD EPYC).", "PBEsol+U relaxation (18 atoms, 48 k-points, spin-polarised, 5 steps): 45 s on 4 vCPUs (AMD EPYC).", "PBEsol+U single point with band energies, 2 runs (18 atoms, 180 k-points, spin-polarised): 16 s (bands at 29 k-points) and 22 s (bands at 53 k-points) on 16 vCPUs (AMD EPYC).", "PBEsol+U DFPT permittivity and Born charges with their ground state (18 atoms, 48 k-points, spin-polarised): 72 s on 16 vCPUs (AMD EPYC).", "phono3py and FourPhonon, phonon Boltzmann transport with three-phonon scattering and randomly sampled four-phonon processes, after a fit of force constants to given forces (9 atoms, 1,215 three-phonon q-points): 4.3 min on 16 vCPUs (AMD EPYC).", "Together these used 96 vCPU-hours."]}}